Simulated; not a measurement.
{"formula": "CuMoO4", "space_group": "P-1", "property": "band gap", "method": {"name": "HSE06, without phonons or spin–orbit coupling", "program": "dft", "known_error": "In our tests on nine magnetic oxides of copper, HSE06's gap was always wider than the measured one, by 1.4 eV on average."}, "notes": ["HSE06's band edges were sought on its k-mesh, at points where the ground state's bands lie at or near their edges, and where its own levels pointed to a narrower gap. So a place that symmetry doesn't fix is usually taken from those bands, and is only rough.", "Excitations within a partly filled d shell can absorb light far below this gap.", "Coordinates of k are in the reciprocal axes of the conventional cell.", "The remaining notes are on the crystal's structure and ground state.", "A real form can lie above another if it is made at high pressure or temperature. DFT can also misrank two forms, as r²SCAN puts rutile above anatase, and hcp Co above bcc.", "r²SCAN can choose the wrong magnetic order, or give one to a crystal that really has none."], "caution": "The crystal's structure or ground state is in some doubt; see the notes after the results.", "values": {"band_gap_eV": 3.4, "gap_type": "indirect, but nearly direct", "valence_top_at": "Γ", "conduction_bottom_at": "near k = (0.4, 0.4, 0)", "least_direct_gap_eV": 3.43, "least_direct_gap_at": "near k = (−0.46, 0.25, 0.32)", "sizes_of_the_largest_moments_within_atomic_spheres_μB": {"Cu": 0.76}}, "structure": {"cell": {"a": 6.279, "b": 8.024, "c": 9.734, "alpha": 103.87, "beta": 103.17, "gamma": 94.8}, "sites": [["Cu", "2i", 0.0722, 0.4723, 0.1669], ["Cu", "2i", 0.2171, 0.2353, 0.9349], ["Cu", "2i", 0.4049, 0.8044, 0.4949], ["Mo", "2i", 0.0833, 0.1211, 0.3893], ["Mo", "2i", 0.2859, 0.8773, 0.1493], ["Mo", "2i", 0.4334, 0.4603, 0.7249], ["O", "2i", 0.0044, 0.074, 0.7727], ["O", "2i", 0.0436, 0.2835, 0.3065], ["O", "2i", 0.0611, 0.7042, 0.0219], ["O", "2i", 0.1386, 0.8917, 0.5251], ["O", "2i", 0.1979, 0.4545, 0.7957], ["O", "2i", 0.2933, 0.024, 0.0496], ["O", "2i", 0.2912, 0.657, 0.3018], ["O", "2i", 0.3191, 0.2438, 0.5582], ["O", "2i", 0.3459, 0.412, 0.1147], ["O", "2i", 0.3748, 0.0314, 0.344], ["O", "2i", 0.3955, 0.6025, 0.6195], ["O", "2i", 0.4731, 0.2225, 0.8601]], "relaxed_in": "r²SCAN", "starting_structure": "a measured one from the Crystallography Open Database"}, "ground_state": {"method": "r²SCAN", "program": "dft", "energy_above_hull_meV_per_atom": 16, "band_gap_eV": 1.16, "magnetic_order": "antiferromagnetic", "kind_of_order_is_decided_in_this_method": false}, "notes_on_the_results": {"notes": ["The remaining notes are on the crystal's structure and ground state.", "The crystal lies 16 meV per atom above another structure of this formula, a measured one (COD 1535336) in space group P-1 too but with its atoms arranged differently.", "The magnetic order is undecided, since the lowest states are too close to rank with confidence.", "The gap depends on the order: in r²SCAN and on the same k-points, another state, with a net moment of 0.3 μB per formula unit, has a gap that is 0.06 eV narrower."]}, "run_times": {"this_property": ["HSE06 single point with band energies (36 atoms, 20 k-points, bands at 7 k-points, spin-polarised): 2.6 min on 32 vCPUs (AMD EPYC)."]}}